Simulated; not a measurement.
{"material": "ZnO with Ca on 25% of the cation sites, as a (0001) film at +1% biaxial strain", "series": ["ZnO with 12 X on cation sites, in a cell of 48 formula units, as a film at +1% strain: the element X changes", "ZnO with n Ca on cation sites, in a cell of 48 formula units, as a film at +1% strain: the number n changes", "ZnO with 12 Ca on cation sites, in a cell of 48 formula units, as a film: the strain changes"], "method": "Plane-wave PAW DFT in our DFT code, with static nuclei, in a neutral periodic cell of 48 formula units, Zn36Ca12O48. Structures were searched with the learned potential PET-MAD, which also proposed the steps, and relaxed on r²SCAN+rVV10's forces at the k-point (¼, ¼, ¼). Values in r²SCAN, PBEsol and LDA are each relaxed again in that functional, on its own lattice, and HSE06's are single points on the r²SCAN+rVV10 structures. Energies, gaps and charges are taken on four k-points that include Γ, after a search for lower electronic states, which also tries spin in the main method, and in the others if the gap is narrow. A gap is between the last filled and the first empty level there, a defect's included. The smooth cutoff is centred at 570 eV, or 510 eV in HSE06. The film is a bulk cell with no surfaces, whose plane is held at this strain from the same composition's stress-free wurtzite phase (positive is tensile). Its height is free. The cations are in one fixed quasi-random arrangement. Coordinations are Hoppe's effective ones, with their weighted bond lengths. The layered structure is the wurtzite's own cell, relaxed with each column's mean buckling held at zero, so it needn't be a minimum. Two cells' levels are lined up by the mean electrostatic potential at their O atoms. There is no vibrational, surface or interface energy.", "known_errors": ["The checks against measurements give mean differences, for r²SCAN+rVV10 unless another method is named. Our marks were set beforehand. A value's is in brackets, and changes between compositions or stresses have to be within 50% of their size, with 80% going the right way.", "The lattice constant a, against AlScN and GaScN films: 0.8% off on 13 values (mark 1%); the changes are 31% off; 9 of 9 go the right way. This met our marks.", "The ratio c/a, against AlScN, AlBN, GaScN and ZnMgO films: 0.9% off on 20 values (mark 1.5%); the changes are 33% off; 12 of 12 go the right way. This met our marks.", "The HSE06 gap, against AlScN, AlBN, AlYN and ZnMgO films: 12% off on 13 values (mark 10%); the changes are 39% off; 7 of 8 go the right way. This missed our marks.", "The dopant's share past which rock salt is lower than wurtzite, against where it first appears in films: 33% off on 4 values (mark 25%). This missed our marks. It's 49% against 35 to 40% in AlScN, 37% against 58% in ZnMgO, and 19% against 30% in AlCrN.", "Other dopants weren't checked, nor the effects of vacancies or strain.", "VASP's r²SCAN+rVV10 differs by 1% on 7 energies (of 339 meV per formula unit on average).", "In undoped crystals, on 33 energies (of 350 meV per formula unit on average), the differences from the RPA are 3% for r²SCAN+rVV10, 5% for r²SCAN, 9% for PBEsol, 6% for LDA and 4% for HSE06.", "A doped cell's stress-free phases are searched twice, the second time harder. So a lower form may remain.", "Another quasi-random arrangement of the dopants changed 36 energies between phases by 5% on average, and 27 meV per formula unit at most."], "energy_over_the_wurtzite_phase_meV_per_formula_unit": {"layered hexagonal (held flat)": {"r²SCAN+rVV10": 121.8, "r²SCAN": 129.6, "PBEsol": 130.9, "LDA": 135.0, "HSE06": 159.8, "methods_agree_on_the_sign": "yes"}}, "lowest_of_these": {"r²SCAN+rVV10": "wurtzite", "r²SCAN": "wurtzite", "PBEsol": "wurtzite", "LDA": "wurtzite", "HSE06": "wurtzite"}, "changes": {"from": "ZnO with Ca on 25% of the cation sites, as a (0001) film at 0% biaxial strain", "the layered hexagonal (held flat) phase's energy over the wurtzite phase's, in meV per formula unit": {"r²SCAN+rVV10": -32.9, "r²SCAN": -34.5, "PBEsol": -34.9, "LDA": -36.0, "HSE06": -41.8, "methods_agree_on_the_sign": "yes"}, "the wurtzite phase's gap, in eV": {"r²SCAN+rVV10": -0.01, "r²SCAN": -0.02, "PBEsol": -0.03, "LDA": -0.02, "HSE06": -0.03, "methods_agree_on_the_sign": "too close to tell"}, "the wurtzite phase's last filled and first empty levels, in eV": {"HSE06": [-0.01, -0.04]}}, "phases": {"wurtzite": {"search": "PET-MAD relaxed 17 starts, of which 17 kept this phase, and r²SCAN+rVV10 refined 1.", "r²SCAN+rVV10": {"a_A": 3.404, "c_A": 5.125, "c_over_a": 1.505, "mean_u": 0.4016, "least_and_most_buckling_of_a_column_A": [0.2, 0.61], "volume_per_cation_site_A3": 25.72, "by_element": {"Zn": {"coordination": 4.0, "bond_A": 1.984, "bader_charge_e": 1.27}, "Ca": {"coordination": 4.2, "bond_A": 2.232, "bader_charge_e": 1.54}, "O": {"coordination": 3.7, "bond_A": 2.018, "bader_charge_e": -1.34}}, "mean_stress_in_the_plane_GPa": 1.4}, "r²SCAN": {"a_A": 3.412, "c_A": 5.154}, "PBEsol": {"a_A": 3.399, "c_A": 5.161}, "LDA": {"a_A": 3.357, "c_A": 5.084}, "gap_eV": {"r²SCAN+rVV10": 1.87, "r²SCAN": 1.9, "PBEsol": 1.4, "LDA": 1.5, "HSE06": 3.12}}, "layered hexagonal (held flat)": {"r²SCAN+rVV10": {"a_A": 3.404, "c_A": 4.752, "c_over_a": 1.396, "mean_u": 0.5, "least_and_most_buckling_of_a_column_A": [0.0, 0.0], "volume_per_cation_site_A3": 23.84, "by_element": {"Zn": {"coordination": 3.4, "bond_A": 1.943, "bader_charge_e": 1.28}, "Ca": {"coordination": 4.6, "bond_A": 2.213, "bader_charge_e": 1.52}, "O": {"coordination": 3.4, "bond_A": 1.988, "bader_charge_e": -1.34}}, "mean_stress_in_the_plane_GPa": -9.4}, "r²SCAN": {"a_A": 3.412, "c_A": 4.824}, "PBEsol": {"a_A": 3.399, "c_A": 4.83}, "LDA": {"a_A": 3.357, "c_A": 4.723}, "gap_eV": {"r²SCAN+rVV10": 2.16, "r²SCAN": 2.19, "PBEsol": 1.68, "LDA": 1.82, "HSE06": 3.44}, "last_filled_and_first_empty_levels'_shifts_from_the_wurtzite_phase_eV": {"HSE06": [-0.01, 0.3]}}}, "r²SCAN+rVV10_structure_of_the_wurtzite_phase": {"cell_A": [[10.212, 0.0, 0.0], [0.0, 11.792, 0.0], [0.0, 0.0, 10.25]], "fractional_positions": {"Zn": "0.0005 0.0078 0.9998; 0.1638 0.2508 0.0016; 0.9993 0.1637 0.2520; 0.1616 0.4109 0.2414; 0.9892 0.0030 0.5017; 0.1461 0.2544 0.5024; 0.9912 0.1700 0.7535; 0.1593 0.4164 0.7563; 0.0022 0.4972 0.9967; 0.0028 0.6738 0.2565; 0.1504 0.9207 0.2599; 0.9913 0.4970 0.5052; 0.1509 0.7522 0.5120; 0.9835 0.6601 0.7409; 0.1575 0.9232 0.7451; 0.3267 0.1771 0.2722; 0.5095 0.4069 0.2694; 0.5128 0.2441 0.4996; 0.3346 0.4961 0.0108; 0.4964 0.7487 0.9958; 0.5121 0.9239 0.2612; 0.5123 0.7483 0.5065; 0.5044 0.9118 0.7445; 0.8371 0.2460 0.0001; 0.6733 0.1573 0.2631; 0.6777 0.9958 0.5124; 0.8336 0.2507 0.5064; 0.6777 0.1633 0.7477; 0.8416 0.4159 0.7603; 0.6656 0.5022 0.9960; 0.8370 0.7476 0.0005; 0.8391 0.9208 0.2541; 0.6845 0.5049 0.5085; 0.8315 0.7503 0.4989; 0.6809 0.6726 0.7603; 0.8470 0.9132 0.7461", "Ca": "0.1400 0.7541 0.9795; 0.3319 0.0016 0.0189; 0.5065 0.2619 0.0122; 0.3324 0.9911 0.4788; 0.3231 0.1638 0.7326; 0.5115 0.4188 0.7270; 0.3250 0.6747 0.2392; 0.3215 0.4923 0.4760; 0.3320 0.6691 0.7410; 0.6801 0.9905 0.9843; 0.8430 0.4118 0.2373; 0.6677 0.6718 0.2337", "O": "0.9980 0.0048 0.1949; 0.1634 0.2458 0.1994; 0.9920 0.1640 0.4460; 0.1338 0.4071 0.4322; 0.9971 0.0096 0.6944; 0.1392 0.2601 0.6942; 0.0007 0.1705 0.9481; 0.1682 0.4169 0.9545; 0.0216 0.5165 0.1884; 0.1479 0.7677 0.1959; 0.9953 0.6617 0.4514; 0.1381 0.9088 0.4509; 0.9991 0.4982 0.6985; 0.1404 0.7568 0.7100; 0.9701 0.6475 0.9319; 0.1555 0.9347 0.9356; 0.3303 0.0056 0.2436; 0.5027 0.2410 0.2319; 0.3264 0.1870 0.4691; 0.5234 0.4126 0.4670; 0.3333 0.9767 0.6963; 0.5177 0.2352 0.6930; 0.3252 0.1784 0.9506; 0.4988 0.4377 0.9430; 0.3387 0.4805 0.2183; 0.4958 0.7748 0.1876; 0.3295 0.6863 0.4699; 0.5269 0.9079 0.4519; 0.3145 0.4891 0.6903; 0.5237 0.7496 0.6987; 0.3334 0.6602 0.9719; 0.4962 0.9037 0.9355; 0.6725 0.9990 0.2039; 0.8325 0.2293 0.1938; 0.6756 0.1586 0.4569; 0.8328 0.4122 0.4545; 0.6766 0.9954 0.7100; 0.8333 0.2553 0.7002; 0.6806 0.1723 0.9395; 0.8337 0.4133 0.9610; 0.6521 0.4881 0.1894; 0.8518 0.7621 0.1931; 0.6711 0.6636 0.4510; 0.8341 0.9134 0.4481; 0.6975 0.5145 0.7030; 0.8340 0.7547 0.6913; 0.6678 0.6697 0.9611; 0.8637 0.9023 0.9380"}}, "run_times": ["one phase's search with PET-MAD, and its r²SCAN+rVV10 relaxations in our DFT code, 2 runs (96 atoms): 131 to 190 s each on 8 vCPUs (AMD EPYC, Intel Xeon).", "one phase's r²SCAN+rVV10 relaxations in our DFT code as a clamped film, with starts and steps from PET-MAD (96 atoms): 135 s on 8 vCPUs (Intel Xeon).", "one route's r²SCAN+rVV10 relaxations and elastic bands in our DFT code, with starts and steps from PET-MAD (96 atoms): 1,265 s on 8 vCPUs (AMD EPYC 9755).", "r²SCAN+rVV10 single points in our DFT code, with a search for lower electronic states and Bader charges (96 atoms): 565 s on 8 vCPUs (AMD EPYC 9755).", "the phases, bands and saddle relaxed again in r²SCAN, in our DFT code, with steps from PET-MAD (96 atoms): 597 s on 8 vCPUs (AMD EPYC 9755).", "r²SCAN single points in our DFT code, with a search for lower electronic states (96 atoms): 97 s on 8 vCPUs (AMD EPYC 9755).", "the phases, bands and saddle relaxed again in PBEsol, in our DFT code, with steps from PET-MAD (96 atoms): 716 s on 8 vCPUs (AMD EPYC 9755).", "PBEsol single points in our DFT code, with a search for lower electronic states (96 atoms): 79 s on 8 vCPUs (AMD EPYC 9755).", "the phases, bands and saddle relaxed again in LDA, in our DFT code, with steps from PET-MAD (96 atoms): 480 s on 8 vCPUs (AMD EPYC 9755).", "LDA single points in our DFT code, with a search for lower electronic states (96 atoms): 80 s on 8 vCPUs (AMD EPYC 9755).", "HSE06 single points in our DFT code, with a search for lower electronic states (96 atoms): 31 s on one H100."]}